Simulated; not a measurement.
{"formula": "TiVO4", "space_group": "C2/m", "property": "surface energy and band edges", "of": {"face": "(0 0 1)", "termination": "O, with O at 0.11 Å and Ti at 0.43 Å beneath it as cut"}, "method": {"name": "r²SCAN+U (U = 1.4 eV on Ti and 1 eV on V) on a slab, with HSE06 for the band edges that are marked so", "program": "dft", "known_error": "Magnets with a gap are untested, and on ten faces of other crystals ionisation energies were on average 0.8 eV too low in r²SCAN and 0.4 eV off in HSE06, and up to 1.7 and 1.1 too low. No slab in those tests had a U."}, "notes": ["The slab was started in the crystal's magnetic order, and no other was tried at the face.", "The band edges are the crystal's own, and leave out the face's states in the gap.", "The moments are sizes, for each element's outermost atoms, however deep those lie. Each is within a sphere whose radius is about 0.4 of its atom's shortest bond, so a change in that bond at the face changes the value by that alone.", "The cut breaks 8.8 Ti–O (2.00 Å) and 8.8 V–O (2.25 Å) bonds per nm², for the two new faces together.", "In the slab's middle, the orbitals that have a U started from the crystal's own filling. Near its faces they went on from a thinner slab's, which had started from that too. The free atoms were slightly shaken. The outer ions' other fillings weren't searched, and one may lie lower.", "The slab is bare and stoichiometric. A learned potential (PET-OMat) chose its cut and starting positions, from which r²SCAN+U relaxed it, with its middle held. A reconstruction may have been missed.", "The remaining notes are on the crystal's structure and ground state.", "r²SCAN+U can choose the wrong magnetic order, or give one to a crystal that really has none.", "A U can give moments to a compound with one d electron that really has none, as it does the metal SrVO₃, and VO₂, whose ions really pair."], "caution": "Some of these results are doubtful; see the notes after them.", "values": {"surface_energy_J_per_m2": 0.87, "ionisation_energy_eV": 5.84, "electron_affinity_eV": 4.61, "ionisation_energy_hse06_eV": 6.97, "electron_affinity_hse06_eV": 4.27, "gap_at_face_eV": 0.83, "filled_surface_states_above_valence_top_eV": 0.41, "tensile_surface_stress_averaged_over_directions_N_per_m": 4.4, "outer_atoms_move_out_from_slab_middle_A": {"O": -0.03}, "moment_within_spheres_of_topmost_atoms_μB": {"V": 0.72}, "their_moment_within_spheres_in_the_crystal_μB": {"V": 0.72}}, "structure": {"cell": {"a": 12.203, "b": 3.741, "c": 6.45, "beta": 106.91}, "sites": [["Ti", "4i", 0.1006, 0, 0.197], ["V", "4i", 0.1982, 0, 0.7809], ["O", "4i", 0.0576, 0, 0.8724], ["O", "4i", 0.1337, 0, 0.5147], ["O", "4i", 0.2614, 0, 0.1454], ["O", "4i", 0.3593, 0, 0.7856]], "relaxed_in": "r²SCAN+U (U = 1.4 eV on Ti and 1 eV on V)", "starting_structure": "a calculated one from the Alexandria database", "slab": {"atoms": 36, "thickness_A": 18.5, "surface_cell": {"a": 3.74, "b": 6.38, "gamma": 107.0}}}, "ground_state": {"method": "r²SCAN+U", "program": "dft", "energy_above_hull_meV_per_atom": 5, "magnetic_order": "ferromagnetic", "kind_of_order_is_decided_in_this_method": false}, "notes_on_the_results": {"notes": ["In HSE06 the crystal and the slab may have their open shells in different states, so its band edges are less sure.", "Another cut of this face gives 0.82 J/m².", "The remaining notes are on the crystal's structure and ground state.", "The magnetic order is undecided, since the lowest states are too close to rank with confidence."]}, "run_times": {"this_property": ["The learned potential PET-OMat, first guess at the structure, which DFT may not use (12 atoms): 9 s on 4 vCPUs (Intel Xeon).", "The learned potential PET-OMat, screening and relaxations of candidate slabs, 3 runs (at most 96 atoms): from 53 s (1 face) to 5.2 min (14 faces) on 16 vCPUs (AMD EPYC), summing to 7.0 min.", "r²SCAN+U relaxation in a fixed cell, 13 runs (spin-polarised): from 19 s (12 atoms, 104 k-points, 6 steps) to 7.0 min (72 atoms, 6 k-points, cell with vacuum, 9 steps) on 16 vCPUs (AMD EPYC), summing to 27 min.", "r²SCAN+U single point, 2 runs (12 atoms, spin-polarised): 19 s (144 k-points) and 19 s (112 k-points) on 4 vCPUs (AMD EPYC).", "r²SCAN+U single point, 16 runs (spin-polarised): from 11 s (12 atoms, 104 k-points) to 4.0 min (108 atoms, 15 k-points, cell with vacuum) on 16 vCPUs (AMD EPYC), summing to 15 min.", "r²SCAN+U single point with band energies, 4 runs (spin-polarised, cell with vacuum): from 1.9 min (36 atoms, 40 k-points, bands at 35 k-points) to 7.7 min (108 atoms, 15 k-points, bands at 17 k-points) on 16 vCPUs (AMD EPYC), summing to 14 min.", "r²SCAN+U single point with band energies (12 atoms, 72 k-points, bands at 1 k-point, spin-polarised): 11 s on 4 vCPUs (AMD EPYC).", "HSE06 single point with band energies (12 atoms, 72 k-points, bands at 5 k-points, spin-polarised): 38 s on 16 vCPUs (AMD EPYC).", "HSE06 single point, 3 runs (spin-polarised, cell with vacuum): from 15 min (36 atoms, 4 k-points) to 24 min (24 atoms, 15 k-points) on 16 vCPUs (AMD EPYC), summing to 62 min.", "HSE06 single point (72 atoms, 6 k-points, spin-polarised, cell with vacuum): 1.8 h on 32 vCPUs (AMD EPYC).", "Together these used 91 vCPU-hours.", "These runs were for 4 cuts of its faces together."]}}